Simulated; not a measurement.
{"formula": "ScNbW4", "space_group": "F-43m", "property": "relaxed structure and formation energy", "method": {"name": "r²SCAN", "program": "our DFT code", "known_error": "On alloys and other crystals with few anions or none in our tests, it missed measured formation enthalpies by 0.05 eV per atom and volumes by 1.5% on average. Its competing phases and elements may have used any of our builds. Put on one zero, their energies agreed within 0.13 meV per atom in nine of ten, but about one magnetic run in fifty ended in another state."}, "notes": ["A learned potential took the relaxation's first steps, and DFT finished it. No distortion of lower symmetry was looked for, except any that an order of spins or orbitals brings, so the crystal may be unstable against one.", "The values with spin–orbit coupling rest on a further run, with no atom moved. All the others leave it out. In our tests on six compounds, our DFT code and VASP differed by 0.01 eV per atom on average in the coupling's effect on the formation energy.", "The hull is built from a list of measured and predicted phases of these elements, in the same method. Most of those were relaxed by a learned potential and then loosely by DFT, which in a few left the potential's cell as it was.", "In our tests the cohesive energies of 22 transition metals missed by 0.4 eV per atom on average, and a compound carries its elements' errors in proportion.", "The states at the Fermi level are averaged over about 0.1 eV.", "Our list of phases has no other structure of this formula, so none was compared."], "structure": {"cell": {"a": 7.534}, "sites": [["Sc", "4a", 0, 0, 0], ["Nb", "4c", 0.25, 0.25, 0.25], ["W", "16e", 0.6251, 0.6251, 0.6251]], "relaxed_in": "r²SCAN", "before_relaxation": {"source": "a calculated one from the Alexandria database", "space_group": "F-43m", "cell": {"a": 7.567}, "sites": [["Sc", "4a", 0, 0, 0], ["Nb", "4c", 0.25, 0.25, 0.25], ["W", "16e", 0.6251, 0.6251, 0.6251]]}}, "values": {"formation_energy_eV_per_atom": 0.014, "energy_above_hull_meV_per_atom": 59, "cohesive_energy_eV_per_atom": 7.04, "band_gap_eV": 0.0, "states_at_fermi_level_per_eV_per_atom": 0.34, "unenhanced_sommerfeld_coefficient_mJ_per_K2_per_mol_of_atoms": 0.8, "density_g_per_cm3": 13.56, "volume_Å3_per_atom": 17.82, "magnetic_order": "none", "formation_energy_with_spin_orbit_eV_per_atom": 0.028, "band_gap_with_spin_orbit_eV": 0.0, "states_at_fermi_level_with_spin_orbit_per_eV_per_atom": 0.35, "dimensions_of_bonding": 3, "is_polar": false, "nearest_neighbours_Å": {"W–W": 2.66, "Nb–W": 3.12, "Sc–W": 3.12}, "neighbours": {"Sc": "12 W at 3.12 Å and 4 Nb at 3.26 Å", "Nb": "12 W at 3.12 Å and 4 Sc at 3.26 Å", "W": "6 W (3 at 2.66 and 3 at 2.67 Å), 3 Sc at 3.12 Å and 3 Nb at 3.12 Å [icosahedron]"}, "lowest_mixture_of_other_formulas": [{"formula": "NbW5", "space_group": "Cmmm", "share_of_atoms": 0.5, "formation_energy_eV_per_atom": -0.05, "structure_is_from": "Alexandria"}, {"formula": "NbW3", "space_group": "Fm-3m", "share_of_atoms": 0.333, "formation_energy_eV_per_atom": -0.062, "structure_is_by_analogy": true}, {"formula": "Sc", "share_of_atoms": 0.167}], "energy_above_that_mixture_meV_per_atom": 59}, "notes_on_the_results": {"notes": ["The formation energy is relative to hcp Sc (ferromagnetic in r²SCAN, unlike the real metal; the moments lower that metal by about 40 meV per Sc atom), bcc Nb and bcc W.", "No lower state came from starting with parallel spins."]}, "run_times": {"relaxation_and_ground_state": ["The learned potential PET-MAD, first guess at the structure, which DFT may not use (6 atoms): 14 s on 4 vCPUs (AMD EPYC).", "Our DFT code, r²SCAN single point, 5 runs (6 atoms): from 6 s (7×7×7 k-mesh, light settings) to 8 s (7×7×7 k-mesh, spin-polarised, light settings) on 4 vCPUs (AMD EPYC), summing to 37 s.", "Our DFT code, r²SCAN relaxation (6 atoms, 7×7×7 k-mesh, 4 steps): 9 s on 4 vCPUs (AMD EPYC).", "Our DFT code, r²SCAN single point with band energies (6 atoms, 432 k-points, bands at 83 k-points): 14 s on 4 vCPUs (AMD EPYC).", "Our DFT code, r²SCAN single point with density of states (6 atoms, 6×6×6 k-mesh, 12×12×12 k-mesh for the density of states): 10 s on 4 vCPUs (AMD EPYC).", "Our DFT code, r²SCAN+SOC single point with density of states (6 atoms, 6×6×6 k-mesh, 12×12×12 k-mesh for the density of states): 11 s on 16 vCPUs (AMD EPYC).", "Together these used 8.5 vCPU-minutes."]}}